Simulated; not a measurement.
{"formula": "CuFeS2", "space_group": "I-42d", "property": "orbital make-up of the electronic states", "method": {"name": "r²SCAN, with Löwdin's projections of the states", "program": "our DFT code", "known_error": "In our tests on 61 crystals, our DFT code and VASP agreed within 0.05 eV on a centre and 1 point on a share nine times in ten, but another choice of orbitals often changes a share by 10 to 60% of itself, and typically moves a centre by 0.1 eV, or by 0.3 for an early metal's d and 0.7 for a metal's p."}, "notes": ["Our DFT code projects the states on free atoms' orbitals, made orthogonal by Löwdin's method, and our own script averages over energy, so counts and shares are approximate.", "A shell's centre is the mean energy of the middle 80% of its filled states, over all its element's atoms, and its marks are the means around their 10% and 90% points. Its count includes its share of the bonds, so a formally empty shell has one too.", "Energies are from the valence-band top, and states are counted down to −12 eV, or −17 for S 3p. A shell may have gaps between its marks, so its centre is a mean and needn't be a level. Weight in a distant band can pull a mark far out, and the centre too.", "The shares of the highest filled and the lowest empty state are means over any states that are degenerate with them. Those within 0.3 eV can differ, since a flatter band nearby can outweigh that state.", "The rest of the states lies in shells that aren't named, such as most elements' outer s, or in no orbital, as between the atoms. Most metals' empty p shells aren't projected on, so their neighbours' counts and shares take in part of that weight.", "The remaining notes are on the crystal's structure and ground state.", "r²SCAN's large moments can open a gap in a chalcogenide or pnictide of Fe, Co or Ni that is really a metal, as FeSe is, though a real gap may also be over twice as wide.", "r²SCAN can choose the wrong magnetic order, or give one to a crystal that really has none."], "values": {"filled_shells": {"Cu 3d": {"electrons_per_atom": 9.7, "centre_eV": -2.03, "lower_mark_eV": -4.0, "upper_mark_eV": -0.7}, "Fe 3d": {"electrons_per_atom": 6.2, "centre_eV": -3.93, "lower_mark_eV": -5.5, "upper_mark_eV": -1.1}, "S 3p": {"electrons_per_atom": 4.9, "centre_eV": -3.83, "lower_mark_eV": -5.7, "upper_mark_eV": -0.8}}, "shares_within_0.3_eV_of_the_valence_band_top_percent": {"S 3p": 47, "Cu 3d": 39, "Fe 3d": 10, "the rest": 3}, "shares_within_0.3_eV_of_the_conduction_band_bottom_percent": {"Fe 3d": 83, "S 3p": 7, "Cu 3d": 2, "the rest": 8}, "shares_of_the_highest_filled_state_percent": {"S 3p": 55, "Cu 3d": 38, "Fe 3d": 5, "the rest": 2}, "shares_of_the_lowest_empty_state_percent": {"Fe 3d": 90, "the rest": 10}}, "structure": {"cell": {"a": 5.262, "c": 10.398}, "sites": [["Cu", "4a", 0, 0, 0], ["Fe", "4b", 0, 0, 0.5], ["S", "8d", 0.2548, 0.25, 0.125]], "relaxed_in": "r²SCAN", "starting_structure": "a measured one from the Crystallography Open Database"}, "ground_state": {"method": "r²SCAN", "program": "our DFT code", "energy_above_hull_meV_per_atom": 0, "magnetic_order": "antiferromagnetic"}, "run_times": {"this_property": ["Our DFT code, r²SCAN single point with density of states (8 atoms, 6×6×6 k-mesh, 12×12×12 k-mesh for the density of states, spin-polarised): 45 s on 16 vCPUs (AMD EPYC)."]}}